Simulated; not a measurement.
{"formula": "C16H16O5S", "space_group": "P-1", "property": "effective masses", "method": {"name": "r²SCAN+rVV10 without spin–orbit coupling or phonons, as the bare bands' conductivity masses, averaged over each edge's carriers at 300 K", "program": "The DFT code and BoltzTraP2 26.3.1"}, "notes": ["A carrier's mass is the harmonic mean over directions.", "The distance to the next band is the least at one k-point, among the states within 0.1 eV of the edge.", "A density-of-states mass gives the effective density of states at 300 K, and can lie under the conductivity mass where a band isn't parabolic.", "Values are capped at 50 mₑ. A heavier mass is only rough, and the interpolation's noise can make it far too light.", "Coordinates of k are in the reciprocal axes of the conventional cell.", "The remaining notes are on the crystal's structure and ground state.", "In a crystal of molecules, the gap in r²SCAN+rVV10 was typically 35 to 45% narrower than by G₀W₀ in our tests."], "values": {"electron_mass_mₑ": "over 50", "electron_masses_by_direction_mₑ": {"at 18° from c": "over 50", "at 8° from [1−10]": "over 50", "at 19° from [11−1]": "over 50"}, "electron_density_of_states_mass_mₑ": 17, "effective_density_of_conduction_states_at_300_K_per_cm3": 1.8e+21, "conduction_bottom_at": "zone-boundary point k = (0.5, 0.5, 0.5)", "distance_to_the_next_conduction_band_eV": 0.39, "hole_mass_mₑ": 13, "hole_masses_by_direction_mₑ": {"at 2° from [10−1]": 5.2, "at 11° from [101]": 42, "normal to the ac plane": "over 50"}, "hole_density_of_states_mass_mₑ": 11, "effective_density_of_valence_states_at_300_K_per_cm3": 9.2e+20, "valence_top_at": "zone-boundary point k = (0.5, 0, 0.5)", "distance_to_the_next_valence_band_eV": 0.0}, "structure": {"cell": {"a": 8.413, "b": 9.443, "c": 9.797, "alpha": 75.25, "beta": 84.42, "gamma": 70.13}, "sites": [["C", "2i", 0.0126, 0.0578, 0.2875], ["C", "2i", 0.0385, 0.0155, 0.797], ["C", "2i", 0.0293, 0.5796, 0.1916], ["C", "2i", 0.046, 0.7752, 0.5426], ["C", "2i", 0.1036, 0.8525, 0.6301], ["C", "2i", 0.1597, 0.503, 0.0946], ["C", "2i", 0.2089, 1.0005, 0.7985], ["C", "2i", 0.2156, 0.3415, 0.1167], ["C", "2i", 0.2288, 0.5889, 0.9824], ["C", "2i", 0.2756, 0.8398, 0.6318], ["C", "2i", 0.3275, 0.9141, 0.7166], ["C", "2i", 0.3356, 0.2666, 0.0288], ["C", "2i", 0.3502, 0.5158, 0.8937], ["C", "2i", 0.364, 0.3372, 0.5735], ["C", "2i", 0.4017, 0.3555, 0.917], ["C", "2i", 0.4426, 0.2631, 0.4539], ["H", "2i", -0.0347, 0.701, 0.1424], ["H", "2i", 0.0538, 0.9164, 0.1398], ["H", "2i", 0.0648, 0.4791, 0.7786], ["H", "2i", 0.0878, 0.5752, 0.2883], ["H", "2i", 0.1451, 0.0449, 0.2928], ["H", "2i", 0.1412, 0.7183, 0.4706], ["H", "2i", 0.1639, 0.2746, 0.2051], ["H", "2i", 0.1883, 0.7142, 0.9641], ["H", "2i", 0.2519, 0.0557, 0.865], ["H", "2i", 0.2286, 0.3563, 0.5776], ["H", "2i", 0.3772, 0.1414, 0.0466], ["H", "2i", 0.4068, 0.5815, 0.8085], ["H", "2i", 0.3802, 0.3348, 0.3548], ["H", "2i", 0.3899, 0.4449, 0.5645], ["H", "2i", 0.4283, 0.1488, 0.474], ["H", "2i", 0.459, 0.9038, 0.721], ["O", "2i", 0.0983, 0.2287, 0.453], ["O", "2i", 0.3536, 0.888, 0.1215], ["O", "2i", 0.3711, 0.632, 0.2823], ["O", "2i", 0.3827, 0.7495, 0.5522], ["O", "2i", 0.4342, 0.2263, 0.7038], ["S", "2i", 0.4522, 0.7371, 0.1983]], "relaxed_in": "r²SCAN+rVV10", "starting_structure": "a measured one from the Crystallography Open Database"}, "ground_state": {"method": "r²SCAN+rVV10", "program": "dft", "energy_above_hull_meV_per_atom": 226, "magnetic_order": "none"}, "notes_on_the_results": {"notes": ["The conduction band comes within 0.02 eV of its bottom at the zone-boundary point k = (0.5, 0, 0.5) too.", "Electrons, whose edge lies at the zone-boundary point k = (0.5, 0.5, 0.5): 130 mₑ at 18° from c, 160 at 8° from [1−10] and 540 at 19° from [11−1], with a harmonic mean of 190. Their band comes within 0.02 eV of that edge at the zone-boundary point k = (0.5, 0, 0.5), where the gap counts as direct. Their density-of-states mass, with all bands and valleys, is 17.3 mₑ. At the edge's own wavevector, the next band lies 0.48 eV higher. Among the states within 0.1 eV of the edge, that vertical distance falls to about 0.39 eV.", "Holes, whose edge lies at the zone-boundary point k = (0.5, 0, 0.5): 5.15 mₑ at 2° from [10−1], 42.0 at 11° from [101] and 140 normal to the ac plane, with a harmonic mean of 13.3. Their density-of-states mass, with all bands and valleys, is 11.0 mₑ. At the edge's own wavevector, the next band lies 0.20 eV lower. Among the states within 0.1 eV of the edge, that vertical distance falls to zero."], "on_the_method": {"known_error": "We have no test on crystals of molecules or on bands as narrow as its electrons' and holes', whose masses depend strongly on the functional, and whose real carriers often hop as small polarons."}}, "run_times": {"this_property": ["r²SCAN+rVV10 single point with band energies, 6 runs (76 atoms, 18 k-points): from 20 s (bands at 2 k-points) to 1.8 min (bands at 320 k-points) on 16 vCPUs (Intel Xeon), summing to 7.5 min.", "BoltzTraP2, band interpolation and Boltzmann transport (76 atoms, 7 bands, 314 irreducible k-points): 5 s on 4 vCPUs (AMD EPYC).", "Together these used 2.0 vCPU-hours."]}}